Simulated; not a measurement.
{"formula": "CsSiB3O7", "space_group": "Pna2_1", "property": "dielectric response", "method": {"name": "r²SCAN perturbation theory, at 0 K", "program": "dft", "known_error": "In our tests against measurements, in r²SCAN, electronic permittivities of main-group and closed-shell compounds were typically 4% too high (65 crystals), and static ones under 20 were 4% off (85, mostly measured at room temperature)."}, "notes": ["The indices and the reflectance, at normal incidence, hold well below the gap and above the vibrations, and the polarisability is by Clausius and Mossotti's relation. A single permittivity is a mean over directions, and the single index and the reflectance follow from the mean electronic permittivity. The principal indices are listed lowest first, and the birefringence is their spread.", "Tensors have x along a and y in the plane of a and b, and a Born tensor is that of the atom at its site's listed position, with a row for each direction of the field. An element's sites are numbered in the structure's order.", "The listed frequencies are harmonic, at Γ and transverse, with each degenerate set given once. Stability away from Γ wasn't calculated.", "The static permittivity is for a cell that keeps its shape, so it leaves out any part from a piezoelectric strain.", "The remaining notes are on the crystal's structure and ground state.", "The gap in r²SCAN is typically 20 to 30% too narrow, by our tests."], "structure": {"cell": {"a": 9.286, "b": 10.051, "c": 6.953}, "sites": [["Cs", "4a", 0.0094, 0.181, 0], ["Si", "4a", 0.2347, 0.3874, 0.4859], ["B", "4a", 0.0423, 0.7084, 0.9571], ["B", "4a", 0.1608, 0.5527, 0.1867], ["B", "4a", 0.178, 0.5068, 0.8496], ["O", "4a", 0.0811, 0.6615, 0.151], ["O", "4a", 0.0953, 0.6127, 0.8083], ["O", "4a", 0.1073, 0.8385, 0.9222], ["O", "4a", 0.1133, 0.2777, 0.441], ["O", "4a", 0.2009, 0.5272, 0.3727], ["O", "4a", 0.2073, 0.47, 0.0395], ["O", "4a", 0.2407, 0.4266, 0.7144]], "relaxed_in": "r²SCAN", "starting_structure": "a measured one from the Crystallography Open Database"}, "values": {"static_permittivity": 5.18, "electronic_permittivity": 2.41, "ionic_permittivity": 2.77, "refractive_index": 1.55, "principal_refractive_indices": [1.526, 1.552, 1.577], "birefringence": 0.051, "reflectance_below_the_gap": 0.047, "electronic_polarisability_Å3_per_formula_unit": 12.4, "static_permittivity_tensor": [[5.16, 0, 0], [0, 5.18, 0], [0, 0, 5.18]], "electronic_permittivity_tensor": [[2.33, 0, 0], [0, 2.41, 0], [0, 0, 2.49]], "born_charges_e": [{"site": "Cs", "mean": 1.35, "tensor": [[1.3, -0.04, -0.01], [0, 1.31, 0.02], [0, 0, 1.44]]}, {"site": "Si", "mean": 3.27, "tensor": [[3.28, 0.05, -0.08], [-0.51, 3.11, 0.26], [0.11, -0.24, 3.41]]}, {"site": "B1", "mean": 2.47, "tensor": [[2.69, 0.26, 0.05], [0.22, 2.58, -0.12], [0.03, -0.02, 2.14]]}, {"site": "B2", "mean": 2.09, "tensor": [[1.3, -0.6, 0.26], [-0.78, 2.0, -0.31], [0.21, -0.04, 2.96]]}, {"site": "B3", "mean": 2.11, "tensor": [[1.37, -0.76, -0.08], [-0.9, 2.08, 0.28], [-0.23, 0.4, 2.88]]}, {"site": "O1", "mean": -1.54, "tensor": [[-1.19, 0.39, -0.21], [0.47, -1.67, 0.38], [-0.24, 0.35, -1.77]]}, {"site": "O2", "mean": -1.54, "tensor": [[-1.28, 0.53, 0.02], [0.64, -1.9, -0.2], [0.11, -0.31, -1.43]]}, {"site": "O3", "mean": -1.71, "tensor": [[-1.87, -0.64, -0.16], [-0.82, -2.05, 0.04], [-0.15, 0.09, -1.2]]}, {"site": "O4", "mean": -1.65, "tensor": [[-2.48, -0.28, -0.05], [-0.17, -1.34, -0.13], [-0.07, -0.07, -1.13]]}, {"site": "O5", "mean": -1.66, "tensor": [[-1.11, 0.11, -0.39], [0.26, -1.57, 0.63], [-0.45, 0.69, -2.29]]}, {"site": "O6", "mean": -1.48, "tensor": [[-0.84, 0.29, 0.03], [0.37, -1.15, -0.16], [0.06, -0.25, -2.45]]}, {"site": "O7", "mean": -1.71, "tensor": [[-1.16, 0.26, 0.3], [0.42, -1.4, -0.81], [0.35, -0.74, -2.56]]}], "infrared_active_frequencies_cm-1": [44, 45, 50, 54, 56, 64, 70, 73, 83, 89, 92, 96, 116, 117, 123, 123, 124, 131, 164, 167, 173, 175, 199, 203, 221, 222, 227, 246, 282, 284, 315, 330, 346, 358, 378, 382, 394, 395, 402, 413, 414, 422, 431, 455, 459, 472, 473, 479, 519, 528, 535, 574, 592, 601, 602, 609, 622, 651, 669, 673, 690, 695, 708, 714, 723, 735, 766, 773, 777, 783, 790, 812, 853, 886, 905, 908, 908, 962, 964, 966, 995, 1001, 1001, 1009, 1031, 1034, 1073, 1086, 1089, 1116, 1119, 1128, 1129, 1231, 1244, 1254, 1369, 1374, 1381, 1384, 1390, 1398, 1449, 1480, 1522], "permittivity_that_each_adds": [0.01, 0.02, 0.1, 0.0, 0.12, 0.12, 0.36, 0.39, 0.17, 0.24, 0.0, 0.0, 0.01, 0.0, 0.03, 0.0, 0.0, 0.0, 0.0, 0.0, 0.0, 0.0, 0.0, 0.0, 0.0, 0.0, 0.0, 0.0, 0.01, 0.0, 0.0, 0.05, 0.0, 0.0, 0.01, 0.01, 0.01, 0.0, 0.0, 0.01, 0.0, 0.02, 0.05, 0.01, 0.0, 0.05, 0.0, 0.02, 0.03, 0.02, 0.01, 0.01, 0.0, 0.0, 0.0, 0.0, 0.0, 0.0, 0.0, 0.0, 0.01, 0.01, 0.0, 0.04, 0.01, 0.0, 0.0, 0.01, 0.03, 0.0, 0.0, 0.0, 0.01, 0.0, 0.11, 0.01, 0.0, 0.15, 0.0, 0.0, 0.07, 0.04, 0.0, 0.04, 0.01, 0.0, 0.01, 0.01, 0.01, 0.0, 0.01, 0.0, 0.0, 0.15, 0.0, 0.0, 0.01, 0.0, 0.0, 0.0, 0.0, 0.01, 0.0, 0.05, 0.02], "other_optical_frequencies_cm-1": [52, 59, 64, 86, 118, 144, 150, 175, 199, 225, 261, 348, 381, 397, 424, 476, 484, 502, 576, 613, 650, 707, 731, 772, 789, 875, 904, 953, 1065, 1088, 1108, 1124, 1239, 1371, 1392, 1485], "highest_polar_longitudinal_frequency_cm-1": 1548}, "ground_state": {"method": "r²SCAN", "program": "dft", "energy_above_hull_meV_per_atom": 0, "magnetic_order": "none"}, "notes_on_the_results": {"notes": ["Of the 2.77 that the ions add to the mean permittivity, 0.39 comes from the vibration at 73 cm⁻¹ (kinetic energy 67% Cs and 23% O), 0.36 from that at 70 cm⁻¹ (68% Cs and 22% O) and 0.24 from that at 89 cm⁻¹ (49% O, 32% Cs and 12% Si). The lowest vibration that adds 0.1 or more is at 50 cm⁻¹ (93% Cs), and adds 0.10. The polar vibrations' mean frequency, weighted by what each adds and taken over inverse squares, is 92 cm⁻¹. That leaves out those under 50 cm⁻¹, which together add only 0.03.", "The lowest optical vibration's kinetic energy is 97% Cs, and the highest one's 69% B and 31% O."]}, "run_times": {"this_property": ["r²SCAN DFPT Γ-point phonons, permittivity and Born charges with their ground state (48 atoms, 16 k-points, further k-points of its own for the field's response): 10 min on 16 vCPUs (Intel Xeon)."]}}